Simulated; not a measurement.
{"formula": "In6Ga3Br14", "space_group": "P3", "property": "orbital make-up of the electronic states", "method": {"name": "r²SCAN+rVV10, with Löwdin's projections of the states", "program": "our DFT code", "known_error": "In our tests on 61 crystals, our DFT code and VASP agreed within 0.05 eV on a centre and 1 point on a share nine times in ten, but another choice of orbitals often changes a share by 10 to 60% of itself, and typically moves a centre by 0.1 eV, or by 0.3 for an early metal's d and 0.7 for a metal's p."}, "notes": ["Our DFT code projects the states on free atoms' orbitals, made orthogonal by Löwdin's method, and our own script averages over energy, so counts and shares are approximate.", "A shell's centre is the mean energy of the middle 80% of its filled states, over all its element's atoms, and its marks are the means around their 10% and 90% points. Its count includes its share of the bonds, so a formally empty shell has one too.", "Energies are from the valence-band top, and states are counted down to −17 eV. A shell may have gaps between its marks, so its centre is a mean and needn't be a level. Weight in a distant band can pull a mark far out, and the centre too.", "The shares of the highest filled and the lowest empty state are means over any states that are degenerate with them. Those within 0.3 eV can differ, since a flatter band nearby can outweigh that state.", "The rest of the states lies in shells that aren't named, such as most elements' outer s, or in no orbital, as between the atoms.", "These states are calculated without spin–orbit coupling, which would split Br 4p and In 5p.", "The remaining notes are on the crystal's structure and ground state.", "r²SCAN+rVV10 can choose the wrong magnetic order, or give one to a crystal that really has none."], "caution": "The crystal's structure or ground state is in some doubt; see the notes after the results.", "structure": {"cell": {"a": 11.712, "c": 6.312}, "sites": [["In", "3d", 0.0106, 0.4557, 0], ["In", "3d", 0.3217, 0.2062, 0.5261], ["Ga", "1a", 0, 0, 0.0899], ["Ga", "1b", "1/3", "2/3", 0.5731], ["Ga", "1c", "2/3", "1/3", 0.2645], ["Br", "1a", 0, 0, 0.7206], ["Br", "1b", "1/3", "2/3", 0.2043], ["Br", "3d", 0.0848, 0.2173, 0.2096], ["Br", "3d", 0.1974, 0.7474, 0.6943], ["Br", "3d", 0.4404, 0.2542, 0.0276], ["Br", "3d", 0.5219, 0.1063, 0.503]], "relaxed_in": "r²SCAN+rVV10", "starting_structure": "a calculated one from the Alexandria database"}, "values": {"filled_shells": {"In 5s": {"electrons_per_atom": 1.9, "centre_eV": -3.02, "lower_mark_eV": -5.5, "upper_mark_eV": -1.0}, "In 5p": {"electrons_per_atom": 0.8, "centre_eV": null, "lower_mark_eV": null, "upper_mark_eV": -1.9}, "Ga 4s": {"electrons_per_atom": 1.1, "centre_eV": -7.32, "lower_mark_eV": -15.2, "upper_mark_eV": -1.2}, "Ga 4p": {"electrons_per_atom": 1.5, "centre_eV": null, "lower_mark_eV": null, "upper_mark_eV": -3.6}, "Br 4p": {"electrons_per_atom": 5.3, "centre_eV": -3.38, "lower_mark_eV": -5.3, "upper_mark_eV": -2.1}}, "shares_within_0.3_eV_of_the_valence_band_top_percent": {"Br 4p": 47, "Ga 4s": 41, "In 5p": 6, "In 5s": 3, "the rest": 3}, "shares_within_0.3_eV_of_the_conduction_band_bottom_percent": {"Ga 4s": 44, "Br 4p": 43, "In 5p": 7, "In 5s": 3, "the rest": 3}, "shares_of_the_highest_filled_state_percent": {"Br 4p": 48, "Ga 4s": 40, "In 5p": 5, "In 5s": 4, "the rest": 3}, "shares_of_the_lowest_empty_state_percent": {"Ga 4s": 44, "Br 4p": 41, "In 5p": 9, "In 5s": 2, "the rest": 3}}, "ground_state": {"method": "r²SCAN+rVV10", "program": "our DFT code", "energy_above_hull_meV_per_atom": 54, "magnetic_order": "antiferromagnetic"}, "notes_on_the_results": {"notes": ["Part of In 5p lies far down, among the s bands, which pull its lower mark down to −15.6 eV, and can pull its centre too, which comes out at −5.31 eV, so neither is given as a value.", "Part of Ga 4p lies far down, among the s bands, which pull its lower mark down to −15.9 eV, and can pull its centre too, which comes out at −7.61 eV, so neither is given as a value.", "The remaining notes are on the crystal's structure and ground state.", "In r²SCAN+rVV10, a gap as narrow as this crystal's is often half the real one, or less."]}, "run_times": {"this_property": ["Our DFT code, r²SCAN+rVV10 single point with density of states (46 atoms, 3×3×3 k-mesh, 6×6×6 k-mesh for the density of states, spin-polarised): 67 min on 16 vCPUs (Intel Xeon)."]}}